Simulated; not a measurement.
{"formula": "CuAu4Si", "space_group": "P4/mmm", "property": "Bader charges", "method": {"name": "r²SCAN, with Bader's analysis of the density", "program": "our DFT code", "known_error": "In our tests on over 100 crystals, our DFT code's and VASP's mean charges of an element differed by 0.01 e in the median, and by about 0.3 e at most, in perchlorates, where our DFT code's match a calculation with all the electrons."}, "notes": ["A Bader charge is not an oxidation state: in a salt it's usually smaller, and in an alloy it also counts how the atoms share the space.", "Our own script averages the atoms' charges, and gives any maximum of the density on a bond between two like atoms of a non-metal or metalloid to those atoms.", "Electrons between the atoms, as in an electride, count as an atom's unless the density has a maximum there.", "The values leave out spin–orbit coupling."], "structure": {"cell": {"a": 4.227, "c": 5.928}, "sites": [["Cu", "1a", 0, 0, 0], ["Au", "4i", 0, 0.5, 0.2537], ["Si", "1d", 0.5, 0.5, 0.5]], "relaxed_in": "r²SCAN", "starting_structure": "a calculated one from the Alexandria database"}, "values": {"mean_charges_e": {"Cu": 0.35, "Au": -0.34, "Si": 1.01}, "mean_basin_volumes_Å3": {"Cu": 11.0, "Au": 21.0, "Si": 10.8}}, "ground_state": {"method": "r²SCAN", "program": "our DFT code", "energy_above_hull_meV_per_atom": 98, "magnetic_order": "none"}, "run_times": {"this_property": ["Our DFT code, r²SCAN single point with Bader charges (6 atoms, 810 k-points): 30 s on 4 vCPUs (Intel Xeon)."]}}